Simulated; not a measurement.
{"formula": "Ca2YNbO6", "space_group": "C2/m", "property": "Bader charges", "method": {"name": "r²SCAN, with Bader's analysis of the density", "program": "our DFT code", "known_error": "In our tests on over 100 crystals, our DFT code's and VASP's mean charges of an element differed by 0.01 e in the median, and by about 0.3 e at most, in perchlorates, where our DFT code's match a calculation with all the electrons."}, "notes": ["A Bader charge is not an oxidation state: in a salt it's usually smaller, and in an alloy it also counts how the atoms share the space.", "Our own script averages the atoms' charges, and gives any maximum of the density on a bond between two like atoms of a non-metal or metalloid to those atoms.", "The remaining notes are on the crystal's structure and ground state.", "In a wide-gap oxide of Ti, V, Nb, Ta, Mo or W, the gap in r²SCAN is typically 0 to 15% below the measured edge of absorption, by our tests."], "caution": "The crystal's structure or ground state is in some doubt; see the notes after the results.", "structure": {"cell": {"a": 9.787, "b": 5.775, "c": 5.695, "beta": 124.26}, "sites": [["Ca", "4i", 0.2479, 0, 0.7188], ["Y", "2a", 0, 0, 0], ["Nb", "2d", 0, 0.5, 0.5], ["O", "4i", 0.2697, 0, 0.1468], ["O", "8j", 0.0693, 0.2605, 0.336]], "relaxed_in": "r²SCAN", "starting_structure": "a calculated one from the Alexandria database"}, "values": {"mean_charges_e": {"Ca": 1.61, "Y": 2.21, "Nb": 2.88, "O": -1.38}, "mean_basin_volumes_Å3": {"Ca": 12.4, "Y": 12.1, "Nb": 8.8, "O": 14.5}}, "ground_state": {"method": "r²SCAN", "program": "our DFT code", "energy_above_hull_meV_per_atom": 41, "magnetic_order": "none"}, "notes_on_the_results": {"notes": ["The remaining notes are on the crystal's structure and ground state.", "Another structure of this formula, one from the Materials Project in space group P2_1/c, lies 31 meV per atom below the crystal."]}, "run_times": {"this_property": ["Our DFT code, r²SCAN single point with Bader charges (10 atoms, 300 k-points): 17 s on 4 vCPUs (AMD EPYC)."]}}